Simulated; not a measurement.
{"formula": "Bi2Te2Se", "space_group": "R-3m", "property": "point defect", "of": {"defect": "F on Se's site"}, "method": {"name": "r²SCAN+rVV10 supercell at one k-point, searched from several starting structures in PBEsol, corrected for its size, and set against HSE06's band edges", "program": "VASP 6.6.1, with our DFT code for the band edges and the permittivity, and pydefect 0.10.1 for the correction", "known_error": "Twenty donors' levels were 0.15 eV from measured ones on average, but the seven deeper than 0.1 eV were 0.4 off and the worst 1.4; formation energies were 0.5 eV off for Schottky and Frenkel pairs, nearly all in halides, and a like calculation of neutral oxygen vacancies was 0.8 eV off."}, "notes": ["Charges from +1 to −1 were calculated, in a supercell of 50 atoms whose images lie 11.4 Å apart. There, at one mean-value k-point, away from Γ, VASP relaxed nine defect structures with PBEsol, and then, with r²SCAN+rVV10, the best at each charge that the defect held. A relaxation stops, often at its first step in the second functional, once it is predicted to gain under 4 meV more in the first or 8 meV in the second, and that gain is counted. One that runs out of steps may have up to 50 meV left. The size correction (after Kumagai and Oba) uses a static permittivity of 18 to 83 by axis.", "F₂ is taken as no richer than at 1000 K and 1 bar, and all else is at 0 K.", "The remaining notes are on the crystal's structure and ground state.", "The ground state's two gaps alone don't show whether spin–orbit coupling has inverted the bands.", "Without spin–orbit coupling, the gap in r²SCAN+rVV10 of a compound of Pb, Bi or Po can be far wider than the real one, as it is in PbTe and Bi₂Te₃.", "With spin–orbit coupling a gap in r²SCAN+rVV10 is usually too narrow, unless the bands are inverted, so it needn't be nearer the real one than the gap without."], "values": {"host_band_gap_eV": 0.71, "stable_charges": [1, 0], "further_charges_may_be_stable": true, "transition_levels": [{"charges": "+1/0", "above_valence_band_eV": 0.7, "below_conduction_band_eV": 0.0, "kind": "shallow donor"}], "formation_energy_with_fermi_level_at_valence_band_top_eV": {"+1": 0.43, "0": 1.14, "-1": 2.08}, "formation_energy_with_fermi_level_in_mid_gap_eV": 0.78, "growth_for_these_energies": {"favours_the_defect": "most", "chemical_potentials_from_elements_at_0_K_eV": {"F": -3.55, "Se": -0.81}, "in_equilibrium_with": ["solid Bi₂Te₃ from the Materials Project", "solid BiF₃ from the Materials Project", "solid Bi₄Te₃ from the Materials Project"]}}, "structure": {"cell": {"a": 4.303, "c": 30.935}, "sites": [["Bi", "6c", 0, 0, 0.3931], ["Te", "6c", 0, 0, 0.2168], ["Se", "3a", 0, 0, 0]], "relaxed_in": "r²SCAN+rVV10", "starting_structure": "a calculated one from the Materials Project"}, "ground_state": {"method": "r²SCAN+rVV10", "program": "our DFT code", "energy_above_hull_meV_per_atom": 0, "magnetic_order": "none"}, "notes_on_the_results": {"notes": ["Aligned by the mean electrostatic potential, HSE06's valence-band top lies 0.15 eV below r²SCAN+rVV10's, and its conduction-band bottom 0.04 eV above r²SCAN+rVV10's, whose gap is 0.51 eV with the supercell's settings. These values leave out spin–orbit coupling, which narrows the ground state's gap by 0.31 eV. Unless it is said below, a deep level stays put while those edges move, so its depth changes by that edge's shift.", "The level (+1/0) is shallow: no deeper state of its electron was found by a search that began in PBEsol, and a hydrogen-like model with a calculated band mass of 0.14 free-electron masses binds it by under 0.01 eV. No negative state was found to be stable in the gap (though the crossing (+1/−1) lies only 0.12 eV inside the conduction band).", "At a charge of +1, it has 6 Bi at 2.88 to 3.17 Å, where Se had 6 Bi at 3.10 Å.", "At a charge of −1 it or the atoms near it can rearrange, but the best such structure that was found misses being stable by 0.24 eV where it comes nearest: it has 3 Bi at 2.55 Å, where Se had 6 Bi at 3.10 Å, and lies 1.1 Å off the site.", "At a charge of −1 each of the search's usual starting structures that settled in PBEsol left the extra electrons in its conduction band, which lies too low, or just below it, in an orbital that reaches far from the defect. In the perfect supercell, the best of nine other k-points puts the lowest empty level 0.44 eV higher than the usual one does. So four distorted starting structures were relaxed again at that k-point, whose total energies can't be set against the usual one's. The lowest structure that kept those electrons localised was relaxed in r²SCAN+rVV10 at the usual k-point, and kept them there too. Their orbital's largest share, 15%, is on one Bi. In that structure two Bi have closed up from 4.30 to 3.62 Å apart, and have 15% and 13% of the orbital.", "A DX centre isn't ruled out, since the search tried only a few distorted starting structures at a charge of −1. Only the nearest neighbours are listed, so longer bonds may be left out."]}, "run_times": {"this_property": ["Our DFT code, r²SCAN single point, 2 runs (5 atoms): 3 s (64 k-points) and 4 s (338 k-points) on 4 vCPUs (AMD EPYC).", "Our DFT code, r²SCAN single point with band energies, 3 runs (5 atoms): from 6 s (147 k-points, bands at 3 k-points) to 7 s (147 k-points, bands at 88 k-points) on 4 vCPUs (AMD EPYC), summing to 19 s.", "Our DFT code, HSE06 single point with band energies (5 atoms, 100 k-points, bands at 4 k-points): 6.5 min on 16 vCPUs (AMD EPYC).", "Our DFT code, r²SCAN DFPT Γ-point phonons, permittivity and Born charges with their ground state (5 atoms, 338 k-points, further k-points of its own for the field's response): 79 s on 16 vCPUs (AMD EPYC).", "pydefect, finite-size charge corrections, 9 runs: 2 to 4 s each on 4 vCPUs (AMD EPYC), summing to 24 s.", "Its runs, timed or not, include those on the perfect crystal, and any on an element, but not those behind its hull of competing phases."]}}